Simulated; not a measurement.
{"series": "Responses to fields and strains: HfO2 with 6 X on cation sites, in a cell of 32 formula units, stress-free", "what_changes": "the element X", "about": "These values are gathered from the members' own records, and the series may have further members that aren't given here. A pair of members is compared in the methods that have both. The methods disagree on it if two put it in opposite orders, each by more than any stated margin, and it's otherwise too close to tell if one is within that margin. Signs are counted likewise. A percentage is null where the mean size is within the margin. Agreement between methods doesn't show that they're right.", "quantities": [{"quantity": "the polar phase's mean static permittivity", "methods_and_checks": ["DFT, for one domain at 0 K, from structures that the learned potential PET-MAD proposed. Each functional has its own relaxations. Against measurements, the static permittivity of stress-free cells in r²SCAN+rVV10 had errors of −31 to +145% (8 values) in HfO2 and its alloys and −11 to +27% (6 values) in ZrO2 and its alloys."], "members": [{"member": "Si", "note": "No value in r²SCAN+rVV10. It relaxed to a structure nearer to the tetragonal phase."}, {"member": "Ge", "note": "No value in r²SCAN+rVV10. It relaxed to a structure nearer to the Pbcn phase."}, {"member": "Ce", "r²SCAN+rVV10": 25.2, "r²SCAN": 26.0, "PBEsol": 26.8, "LDA": 25.5, "HSE06": 25.1}, {"member": "Ti", "r²SCAN+rVV10": 27.3, "r²SCAN": 31.3, "PBEsol": 28.9, "LDA": 26.2, "HSE06": 28.8}, {"member": "Sn", "r²SCAN+rVV10": 21.4, "r²SCAN": 22.2, "PBEsol": 22.8, "LDA": 21.1, "HSE06": 22.0}], "agreement": {"margin": 0.3, "all methods": {"on_each_member's_sign": {"agree": 3, "disagree": 0}, "on_each_pair's_order": {"agree": 3, "disagree": 0}}, "r²SCAN against r²SCAN+rVV10": {"on_each_member's_sign": {"agree": 3, "disagree": 0}, "on_each_pair's_order": {"agree": 3, "disagree": 0}, "mean_difference": 1.87, "mean_absolute_difference_as_percent_of_the_mean_size": 7.6, "mean_absolute_difference_in_changes_between_members_as_percent_of_their_mean_size": 54.2}, "PBEsol against r²SCAN+rVV10": {"on_each_member's_sign": {"agree": 3, "disagree": 0}, "on_each_pair's_order": {"agree": 3, "disagree": 0}, "mean_difference": 1.53, "mean_absolute_difference_as_percent_of_the_mean_size": 6.2, "mean_absolute_difference_in_changes_between_members_as_percent_of_their_mean_size": 3.4}, "LDA against r²SCAN+rVV10": {"on_each_member's_sign": {"agree": 3, "disagree": 0}, "on_each_pair's_order": {"agree": 3, "disagree": 0}, "mean_difference": -0.367, "mean_absolute_difference_as_percent_of_the_mean_size": 2.3, "mean_absolute_difference_in_changes_between_members_as_percent_of_their_mean_size": 23.7}, "HSE06 against r²SCAN+rVV10": {"on_each_member's_sign": {"agree": 3, "disagree": 0}, "on_each_pair's_order": {"agree": 3, "disagree": 0}, "mean_difference": 0.667, "mean_absolute_difference_as_percent_of_the_mean_size": 3.0, "mean_absolute_difference_in_changes_between_members_as_percent_of_their_mean_size": 27.1}}}, {"quantity": "the polar phase's e33, in C/m²", "methods_and_checks": ["DFT, for one domain at 0 K, from structures that the learned potential PET-MAD proposed. Each functional has its own relaxations. Signs are for an axis along the polarisation, as counted from the fluorite structure. This quantity wasn't checked against measurements in HfO2 or ZrO2."], "members": [{"member": "Si", "note": "No value in r²SCAN+rVV10. It relaxed to a structure nearer to the tetragonal phase."}, {"member": "Ge", "note": "No value in r²SCAN+rVV10. It relaxed to a structure nearer to the Pbcn phase."}, {"member": "Ce", "r²SCAN+rVV10": -1.54, "r²SCAN": -1.35, "PBEsol": -1.32, "LDA": -1.4, "HSE06": -1.32}, {"member": "Ti", "r²SCAN+rVV10": -2.02, "r²SCAN": -2.94, "PBEsol": -1.86, "LDA": -1.62, "HSE06": -2.87}, {"member": "Sn", "r²SCAN+rVV10": -2.41, "r²SCAN": -2.53, "PBEsol": -2.24, "LDA": -2.01, "HSE06": -2.83}], "agreement": {"margin": 0.015, "all methods": {"on_each_member's_sign": {"agree": 3, "disagree": 0}, "on_each_pair's_order": {"agree": 2, "disagree": 1}}, "r²SCAN against r²SCAN+rVV10": {"on_each_member's_sign": {"agree": 3, "disagree": 0}, "on_each_pair's_order": {"agree": 2, "disagree": 1}, "mean_difference": -0.283, "mean_absolute_difference_as_percent_of_the_mean_size": 20.6, "mean_absolute_difference_in_changes_between_members_as_percent_of_their_mean_size": 127.6}, "PBEsol against r²SCAN+rVV10": {"on_each_member's_sign": {"agree": 3, "disagree": 0}, "on_each_pair's_order": {"agree": 3, "disagree": 0}, "mean_difference": 0.183, "mean_absolute_difference_as_percent_of_the_mean_size": 9.2, "mean_absolute_difference_in_changes_between_members_as_percent_of_their_mean_size": 6.9}, "LDA against r²SCAN+rVV10": {"on_each_member's_sign": {"agree": 3, "disagree": 0}, "on_each_pair's_order": {"agree": 3, "disagree": 0}, "mean_difference": 0.313, "mean_absolute_difference_as_percent_of_the_mean_size": 15.7, "mean_absolute_difference_in_changes_between_members_as_percent_of_their_mean_size": 29.9}, "HSE06 against r²SCAN+rVV10": {"on_each_member's_sign": {"agree": 3, "disagree": 0}, "on_each_pair's_order": {"agree": 2, "disagree": 1}, "mean_difference": -0.35, "mean_absolute_difference_as_percent_of_the_mean_size": 25.0, "mean_absolute_difference_in_changes_between_members_as_percent_of_their_mean_size": 123.0}}}, {"quantity": "the polar phase's d33 with its plane clamped, in pm/V", "methods_and_checks": ["DFT, for one domain at 0 K, from structures that the learned potential PET-MAD proposed. Each functional has its own relaxations. Signs are for an axis along the polarisation, as counted from the fluorite structure. This quantity wasn't checked against measurements in HfO2 or ZrO2."], "members": [{"member": "Si", "note": "No value in r²SCAN+rVV10. It relaxed to a structure nearer to the tetragonal phase."}, {"member": "Ge", "note": "No value in r²SCAN+rVV10. It relaxed to a structure nearer to the Pbcn phase."}, {"member": "Ce", "r²SCAN+rVV10": -4.03, "r²SCAN": -3.5, "PBEsol": -3.51, "LDA": -3.56, "HSE06": -3.3}, {"member": "Ti", "note": "Its own record lists a doubt. The polar phase's softest strain has a modulus of 73 GPa in r²SCAN+rVV10, 44 GPa in r²SCAN, 68 GPa in PBEsol, 88 GPa in LDA and 19 GPa in HSE06, so the constants d that involve it are uncertain.", "r²SCAN+rVV10": -5.53, "r²SCAN": -8.99, "PBEsol": -5.28, "LDA": -4.2, "HSE06": -8.53}, {"member": "Sn", "note": "Its own record lists a doubt. The polar phase's softest strain has a modulus of 75 GPa in r²SCAN+rVV10, 59 GPa in r²SCAN, 69 GPa in PBEsol, 84 GPa in LDA and 41 GPa in HSE06, so the constants d that involve it are uncertain.", "r²SCAN+rVV10": -6.62, "r²SCAN": -7.14, "PBEsol": -6.38, "LDA": -5.28, "HSE06": -8.34}], "agreement": {"margin": 0.05, "all methods": {"on_each_member's_sign": {"agree": 3, "disagree": 0}, "on_each_pair's_order": {"agree": 2, "disagree": 1}}, "r²SCAN against r²SCAN+rVV10": {"on_each_member's_sign": {"agree": 3, "disagree": 0}, "on_each_pair's_order": {"agree": 2, "disagree": 1}, "mean_difference": -1.15, "mean_absolute_difference_as_percent_of_the_mean_size": 27.9, "mean_absolute_difference_in_changes_between_members_as_percent_of_their_mean_size": 154.1}, "PBEsol against r²SCAN+rVV10": {"on_each_member's_sign": {"agree": 3, "disagree": 0}, "on_each_pair's_order": {"agree": 3, "disagree": 0}, "mean_difference": 0.337, "mean_absolute_difference_as_percent_of_the_mean_size": 6.2, "mean_absolute_difference_in_changes_between_members_as_percent_of_their_mean_size": 10.8}, "LDA against r²SCAN+rVV10": {"on_each_member's_sign": {"agree": 3, "disagree": 0}, "on_each_pair's_order": {"agree": 3, "disagree": 0}, "mean_difference": 1.05, "mean_absolute_difference_as_percent_of_the_mean_size": 19.4, "mean_absolute_difference_in_changes_between_members_as_percent_of_their_mean_size": 33.6}, "HSE06 against r²SCAN+rVV10": {"on_each_member's_sign": {"agree": 3, "disagree": 0}, "on_each_pair's_order": {"agree": 2, "disagree": 1}, "mean_difference": -1.33, "mean_absolute_difference_as_percent_of_the_mean_size": 33.7, "mean_absolute_difference_in_changes_between_members_as_percent_of_their_mean_size": 144.0}}}, {"quantity": "the tetragonal phase's mean static permittivity", "methods_and_checks": ["DFT, for one domain at 0 K, from structures that the learned potential PET-MAD proposed. Each functional has its own relaxations. Against measurements, the static permittivity of stress-free cells in r²SCAN+rVV10 had errors of −31 to +145% (8 values) in HfO2 and its alloys and −11 to +27% (6 values) in ZrO2 and its alloys."], "members": [{"member": "Si", "note": "In every method the tetragonal cell has distorted with the cell's own period, and only 38 to 50% of the Hf and Zr that could have eight bonds keep them. That can halve its permittivity.", "r²SCAN+rVV10": 23.4, "LDA": 25.9}, {"member": "Ge", "note": "In every method the tetragonal cell has distorted with the cell's own period, and only 27 to 54% of the Hf and Zr that could have eight bonds keep them. That can halve its permittivity.", "r²SCAN+rVV10": 26.6, "r²SCAN": 26.1, "PBEsol": 27.9, "LDA": 27.8, "HSE06": 23.0}, {"member": "Ce", "note": "In every method the tetragonal cell has distorted with the cell's own period, and only 23 to 27% of the Hf and Zr that could have eight bonds keep them. That can halve its permittivity.", "r²SCAN+rVV10": 28.9, "r²SCAN": 29.6, "PBEsol": 30.6, "LDA": 29.3, "HSE06": 28.9}, {"member": "Ti", "note": "In every method the tetragonal cell has distorted with the cell's own period, and only 19 to 50% of the Hf and Zr that could have eight bonds keep them. That can halve its permittivity. In r²SCAN+rVV10 the tetragonal cell would deform if it were wholly free, so its permittivity is only that of a held cell. The other methods weren't tested for that.", "PBEsol": 39.5, "LDA": 42.2, "HSE06": 29.7}, {"member": "Sn", "note": "In every method the tetragonal cell has distorted with the cell's own period, and only 62 to 73% of the Hf and Zr that could have eight bonds keep them. That can halve its permittivity.", "r²SCAN+rVV10": 53.4, "PBEsol": 47.3, "LDA": 48.5}]}, {"quantity": "the monoclinic phase's mean static permittivity", "methods_and_checks": ["DFT, for one domain at 0 K, from structures that the learned potential PET-MAD proposed. Each functional has its own relaxations. Against measurements, the static permittivity of stress-free cells in r²SCAN+rVV10 had errors of −31 to +145% (8 values) in HfO2 and its alloys and −11 to +27% (6 values) in ZrO2 and its alloys."], "members": [{"member": "Si", "note": "In r²SCAN+rVV10, r²SCAN and HSE06 the monoclinic cell lies 25 to 26% of the way from the pure phase to the polar phase, so its permittivity can be far from an undistorted one's.", "r²SCAN+rVV10": 19.0, "r²SCAN": 20.2, "PBEsol": 18.9, "LDA": 18.1, "HSE06": 18.6}, {"member": "Ge", "note": "In r²SCAN+rVV10, r²SCAN and HSE06 the monoclinic cell lies 25% of the way from the pure phase to the polar phase, so its permittivity can be far from an undistorted one's.", "r²SCAN+rVV10": 18.0, "r²SCAN": 18.0, "PBEsol": 18.6, "LDA": 18.0, "HSE06": 17.2}, {"member": "Ce", "note": "No value in r²SCAN+rVV10. It distorted past our own limits for counting it as that phase."}, {"member": "Ti", "r²SCAN+rVV10": 20.4, "r²SCAN": 20.8, "PBEsol": 21.1, "LDA": 20.2, "HSE06": 20.6}, {"member": "Sn", "r²SCAN+rVV10": 17.7, "r²SCAN": 18.3, "PBEsol": 18.6, "LDA": 17.4, "HSE06": 17.8}], "agreement": {"margin": 0.2, "all methods": {"on_each_member's_sign": {"agree": 4, "disagree": 0}, "on_each_pair's_order": {"agree": 4, "disagree": 1, "too_close_to_tell": 1}}, "r²SCAN against r²SCAN+rVV10": {"on_each_member's_sign": {"agree": 4, "disagree": 0}, "on_each_pair's_order": {"agree": 5, "disagree": 1}, "mean_difference": 0.55, "mean_absolute_difference_as_percent_of_the_mean_size": 2.9, "mean_absolute_difference_in_changes_between_members_as_percent_of_their_mean_size": 41.8}, "PBEsol against r²SCAN+rVV10": {"on_each_member's_sign": {"agree": 4, "disagree": 0}, "on_each_pair's_order": {"agree": 5, "disagree": 0, "too_close_to_tell": 1}, "mean_difference": 0.525, "mean_absolute_difference_as_percent_of_the_mean_size": 3.1, "mean_absolute_difference_in_changes_between_members_as_percent_of_their_mean_size": 34.1}, "LDA against r²SCAN+rVV10": {"on_each_member's_sign": {"agree": 4, "disagree": 0}, "on_each_pair's_order": {"agree": 5, "disagree": 0, "too_close_to_tell": 1}, "mean_difference": -0.35, "mean_absolute_difference_as_percent_of_the_mean_size": 1.9}, "HSE06 against r²SCAN+rVV10": {"on_each_member's_sign": {"agree": 4, "disagree": 0}, "on_each_pair's_order": {"agree": 5, "disagree": 1}, "mean_difference": -0.225, "mean_absolute_difference_as_percent_of_the_mean_size": 2.0, "mean_absolute_difference_in_changes_between_members_as_percent_of_their_mean_size": 38.5}}}]}